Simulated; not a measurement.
{"formula": "Sc2Te3", "space_group": "C2/m", "property": "band gap under pressure", "method": {"name": "r²SCAN+rVV10, from cells of slightly less and more volume with the shape and atoms relaxed, at 0 K", "program": "dft", "known_error": "In our tests of r²SCAN on nine mostly stiff crystals without moments, the gap's dE/d ln V was on average 1.0 eV from the measured one and its dE/dP 7 meV per GPa, though a soft crystal's error per GPa can be many times that."}, "notes": ["The remaining notes are on the crystal's structure and ground state.", "With spin–orbit coupling a gap in r²SCAN+rVV10 is usually too narrow, so it needn't be nearer the real one than the gap without."], "caution": "Some of these results are doubtful; see the notes after them.", "values": {"gap_slope_with_pressure_meV_per_GPa": -91.8, "gap_slope_with_log_volume_eV": 3.91, "least_direct_gap_slope_with_log_volume_eV": 1.8, "hydrostatic_bulk_modulus_GPa": 42.5}, "structure": {"cell": {"a": 7.126, "b": 12.337, "c": 7.16, "beta": 109.52}, "sites": [["Sc", "2a", 0, 0, 0], ["Sc", "2d", 0, 0.5, 0.5], ["Sc", "4g", 0, 0.3355, 0], ["Te", "4i", 0.2483, 0, 0.7453], ["Te", "8j", 0.2491, 0.3336, 0.7496]], "relaxed_in": "r²SCAN+rVV10", "starting_structure": "a calculated one from the Alexandria database"}, "ground_state": {"method": "r²SCAN+rVV10", "program": "dft", "energy_above_hull_meV_per_atom": 0, "band_gap_eV": 0.2, "band_gap_with_spin_orbit_eV": 0.0, "magnetic_order": "none"}, "notes_on_the_results": {"notes": ["With 1% less and more volume (steps of 0.01 in ln V), and the shape and atoms relaxed, the pressure changes by +0.44 and −0.41 GPa, which is a bulk modulus of 42.5 GPa. Each 1% of volume changes a by 0.32%, b by 0.32% and c by 0.35%, and the angles too.", "The r²SCAN+rVV10 gap changes by −39 meV when squeezed and by +39 meV when stretched, so dE/d ln V is 3.91 eV and dE/dP is −91.8 meV per GPa.", "The least direct gap changes by −18 meV when squeezed and by +18 meV when stretched, so its dE/d ln V is 1.80 eV and its dE/dP is −42.4 meV per GPa.", "Spin–orbit coupling closes the gap in r²SCAN+rVV10, so these values, which leave it out, may be far off.", "The remaining notes are on the crystal's structure and ground state.", "In r²SCAN+rVV10, a gap as narrow as this crystal's is often half the real one, or less."]}, "run_times": {"this_property": ["r²SCAN+rVV10 relaxation in a fixed cell, 7 runs (10 atoms, 135 k-points): from 8 s (2 steps) to 20 s (4 steps) on 16 vCPUs, summing to 1.7 min.", "r²SCAN+rVV10 single point with band energies, 3 runs (10 atoms, 84 k-points, bands at 151 k-points): 10 to 16 s each on 16 vCPUs (AMD EPYC), summing to 38 s.", "Together these used 37 vCPU-minutes."]}}